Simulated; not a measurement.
{"formula": "Ca4AgZn3", "space_group": "Pmm2", "property": "electric field gradients and quadrupole couplings", "method": {"name": "r²SCAN", "program": "dft", "known_error": "In our tests on 74 crystals, 83 quadrupole couplings of various elements lay typically 10% from the measured ones, and within 25% four times in five, though small ones can be far off."}, "notes": ["The gradients are for atoms at rest. Vzz is the tensor's principal value of largest size. A coupling is the size of eQVzz/h, for the isotope's tabulated quadrupole moment Q (Stone, IAEA, INDC(NDS)-0833, 2021). A site's number counts its element's sites in the structure's order."], "caution": "Some of these results are doubtful; see the notes after them.", "values": {"sites": {"Ca1": {"Vzz_1e21_V_per_m2": 0.53, "asymmetry": 0.78, "isotope": "43Ca", "quadrupole_coupling_size_MHz": 0.525, "highest_NQR_line_MHz": 0.105}, "Ca2": {"Vzz_1e21_V_per_m2": -0.42, "asymmetry": 0.99, "isotope": "43Ca", "quadrupole_coupling_size_MHz": 0.41, "highest_NQR_line_MHz": 0.079}, "Ca3": {"Vzz_1e21_V_per_m2": 0.53, "asymmetry": 0.68, "isotope": "43Ca", "quadrupole_coupling_size_MHz": 0.518, "highest_NQR_line_MHz": 0.106}, "Ca4": {"Vzz_1e21_V_per_m2": -0.93, "asymmetry": 0.2, "isotope": "43Ca", "quadrupole_coupling_size_MHz": 0.913, "highest_NQR_line_MHz": 0.195}, "Ag": {"Vzz_1e21_V_per_m2": 6.0, "asymmetry": 0.98}, "Zn1": {"Vzz_1e21_V_per_m2": 3.12, "asymmetry": 0.23, "Vzz_axis": "along a", "isotope": "67Zn", "quadrupole_coupling_size_MHz": 9.19, "highest_NQR_line_MHz": 2.73}, "Zn2": {"Vzz_1e21_V_per_m2": 3.53, "asymmetry": 0.87, "Vzz_axis": "along a", "isotope": "67Zn", "quadrupole_coupling_size_MHz": 10.4, "highest_NQR_line_MHz": 2.81}, "Zn3": {"Vzz_1e21_V_per_m2": 3.55, "asymmetry": 0.65, "Vzz_axis": "along a", "isotope": "67Zn", "quadrupole_coupling_size_MHz": 10.5, "highest_NQR_line_MHz": 2.93}}}, "structure": {"cell": {"a": 4.251, "b": 4.417, "c": 11.246}, "sites": [["Ca", "1a", 0, 0, 0], ["Ca", "1b", 0, 0.5, 0.2879], ["Ca", "1c", 0.5, 0, 0.498], ["Ca", "1d", 0.5, 0.5, 0.7892], ["Ag", "1a", 0, 0, 0.7097], ["Zn", "1b", 0, 0.5, 0.5774], ["Zn", "1c", 0.5, 0, 0.2053], ["Zn", "1d", 0.5, 0.5, 0.0824]], "relaxed_in": "r²SCAN", "starting_structure": "a calculated one from the Alexandria database"}, "ground_state": {"method": "r²SCAN", "program": "dft", "energy_above_hull_meV_per_atom": 7, "magnetic_order": "none"}, "notes_on_the_results": {"notes": ["At Ca1, Ca2, Ca3, Ca4 and Ag, a coarser mesh of k-points may change the gradient by up to a quarter, or by 0.04 × 10²¹ V/m² where it is small.", "Where the asymmetry is near 1, Vzz's sign and axis say little."]}, "run_times": {"this_property": ["r²SCAN single point with electric field gradients, 2 runs (8 atoms): 20 s (880 k-points) and 31 s (1,820 k-points) on 16 vCPUs (AMD EPYC)."]}}